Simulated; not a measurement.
{"formula": "GeSeCl2", "space_group": "Pnna", "property": "Bader charges", "method": {"name": "r²SCAN+rVV10, with Bader's analysis of the density", "program": "our DFT code", "known_error": "In our tests on over 100 crystals, our DFT code's and VASP's mean charges of an element differed by 0.01 e in the median, and by about 0.3 e at most, in perchlorates, where our DFT code's match a calculation with all the electrons."}, "notes": ["A Bader charge is not an oxidation state: in a salt it's usually smaller, and in an alloy it also counts how the atoms share the space.", "Our own script averages the atoms' charges, and gives any maximum of the density on a bond between two like atoms of a non-metal or metalloid to those atoms.", "The remaining notes are on the crystal's structure and ground state.", "The gap of a halide in r²SCAN+rVV10 is typically 25 to 35% too narrow, by our tests."], "values": {"mean_charges_e": {"Ge": 1.47, "Se": -0.45, "Cl": -0.51}, "mean_basin_volumes_Å3": {"Ge": 13.2, "Se": 33.3, "Cl": 33.4}}, "structure": {"cell": {"a": 5.68, "b": 5.368, "c": 15.02}, "sites": [["Ge", "4c", 0.25, 0, 0.1702], ["Se", "4d", -0.0158, 0.25, 0.25], ["Cl", "8e", 0.0241, 0.7192, 0.4127]], "relaxed_in": "r²SCAN+rVV10", "starting_structure": "a calculated one from the Alexandria database"}, "ground_state": {"method": "r²SCAN+rVV10", "program": "our DFT code", "energy_above_hull_meV_per_atom": 14, "magnetic_order": "none"}, "run_times": {"this_property": ["Our DFT code, r²SCAN+rVV10 single point with Bader charges (16 atoms, 100 k-points): 7 s on 16 vCPUs (AMD EPYC)."]}}